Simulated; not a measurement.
{"formula": "Rb3Tl3CdBr8", "space_group": "R-3m", "property": "refractive index and optical absorption", "method": {"name": "r²SCAN+rVV10 by independent particles, moved to HSE06's gap, without excitons, local fields, phonons or spin–orbit coupling", "program": "dft", "known_error": "In our tests on 54 crystals with direct gaps over 1.2 eV, it missed the refractive index measured below the gap by 3% on average, while Abbe numbers were about a quarter too high, and absorption near the edge was often only half the measured."}, "notes": ["If p, d or f levels of Tl form a band edge, spin–orbit coupling mixes them, which can shrink the spread between polarisations.", "The onsets share the error of HSE06's gap. In our tests on ten halides of Tl or Pb, HSE06 without spin–orbit coupling missed the measured gap by 0.3 eV on average, either way.", "In our tests on five halides of Tl or Pb, HSE06's gap with the coupling was 0.4 to 1.0 eV narrower than the measured one.", "Coordinates of k are in the reciprocal axes of the conventional cell.", "The remaining notes are on the crystal's structure and ground state.", "Without spin–orbit coupling, the gap in r²SCAN+rVV10 of a halide of Tl or Pb is typically about 10% too narrow."], "caution": "Some of these results are doubtful; see the notes after them.", "structure": {"cell": {"a": 9.495, "c": 22.626}, "sites": [["Rb", "9d", 0.5, 0, 0.5], ["Tl", "9e", 0.5, 0, 0], ["Cd", "3b", 0, 0, 0.5], ["Br", "6c", 0, 0, 0.2522], ["Br", "18h", 0.1395, 0.8605, 0.5722]], "relaxed_in": "r²SCAN+rVV10", "starting_structure": "a calculated one from the Alexandria database"}, "values": {"refractive_index_at_long_wavelengths": 1.83, "electronic_permittivity": 3.34, "refractive_index_at_589_nm": 1.88, "refractive_index_at_589_nm_by_polarisation": {"across c": 1.87, "along c": 1.9}, "birefringence_at_long_wavelengths": 0.024, "birefringence_at_589_nm": 0.029, "abbe_number": 22, "onset_of_direct_absorption_at_1_per_μm_eV": 4.34, "onset_above_band_gap_eV": 0.15, "onset_of_direct_absorption_at_10_per_μm_eV": 5.04, "direct_absorption_at_589_nm_per_μm": 0, "efficiency_of_an_ideal_solar_cell_0.5_μm_thick_by_direct_absorption_percent": 0.0}, "ground_state": {"method": "r²SCAN+rVV10", "program": "dft", "energy_above_hull_meV_per_atom": 51, "magnetic_order": "none"}, "notes_on_the_results": {"notes": ["Every transition is moved up by 0.52 eV, which makes the least direct gap 4.27 eV, as in HSE06. The band gap in HSE06 is 4.19 eV, and without phonons nothing is absorbed between the two.", "The transition across r²SCAN+rVV10's least direct gap, at the zone-boundary point k = (0, 0, 1.5), is allowed: its Kane energy 2|p|²/m is 1.52 eV, as a mean over polarisations (0.01 across c and 4.5 along c). That is summed over the 3 transitions within about 0.03 eV of the lowest.", "Some polarisation reaches 1 per μm at 4.28 eV, and at 4.51 eV all of them do, a spread of 0.23 eV. By axis, it is first reached at 4.51 eV across c and 4.28 eV along c.", "Up to 11 eV, the mean ε₂, smoothed by 0.1 eV, has peaks of 5.3 at 5.9 eV, 6.6 at 6.7 eV, 3.9 at 7.4 eV and 3.7 at 9.2 eV.", "Spin–orbit coupling, which is left out, narrows the least direct gap by 0.23 eV, and may move the onsets by as much."]}, "run_times": {"this_property": ["HSE06 single point with band energies (15 atoms, 2×2×2 k-mesh, bands at 1 k-point): 15 s on 16 vCPUs (Intel Xeon).", "r²SCAN+rVV10 single point with independent-particle optics (15 atoms, 3×3×3 k-mesh, 170 bands, k·p interpolation between the k-points): 1.8 min on 4 vCPUs (Intel Xeon).", "r²SCAN+rVV10 single point with independent-particle optics (15 atoms, 3×3×3 k-mesh, 1 k-point for the optics, 45 empty bands): 55 s on 4 vCPUs (Intel Xeon).", "Together these used 15 vCPU-minutes."]}}